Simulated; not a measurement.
{"formula": "Bi2MnRhO8", "space_group": "Cmmm", "property": "altermagnetism and spin splitting", "method": {"name": "r²SCAN", "program": "dft", "known_error": "Its classing of a given order agreed with a second analysis for all 137 antiferromagnets in our tests, so it is as sure as the calculated order and structure."}, "notes": ["In the calculated order, spins are opposed in all of the Mn–Mn pairs at 4.74 Å and in none at 6.48 Å. The real crystal's pattern can be another.", "The values leave out spin–orbit coupling.", "The remaining notes are on the crystal's structure and ground state.", "Without a U, r²SCAN can turn an insulating oxide or halide with moments into a metal.", "r²SCAN can give a metal moments that are too large, or that the real one lacks, and can choose the wrong order."], "values": {"is_altermagnet": false, "largest_spin_moment_within_a_sphere_μB": 2.72}, "structure": {"cell": {"a": 6.71, "b": 6.684, "c": 6.482}, "sites": [["Bi", "4k", 0, 0, 0.248], ["Mn", "2b", 0.5, 0, 0], ["Rh", "2c", 0.5, 0, 0.5], ["O", "4g", 0.2128, 0, 0], ["O", "4h", 0.2046, 0, 0.5], ["O", "8n", 0, 0.323, 0.2383]], "relaxed_in": "r²SCAN", "starting_structure": "a calculated one from the Alexandria database"}, "ground_state": {"method": "r²SCAN", "program": "dft", "energy_above_hull_meV_per_atom": 169, "magnetic_order": "antiferromagnetic"}, "notes_on_the_results": {"notes": ["It isn't an altermagnet, since a translation takes one spin's atoms to the other's, which makes the two spins' bands the same at every k-point. None of the orders that were searched is one."]}}